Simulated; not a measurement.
{"formula": "NiPt3Si4", "space_group": "P2_1/m", "property": "surface energy and work function", "of": {"face": "(1 0 -1)", "termination": "PtSi, with Ni at 0.25 Å beneath it as cut"}, "method": {"name": "r²SCAN on a slab", "program": "dft", "known_error": "In our r²SCAN tests, work functions were 0.2 eV too low on average and up to 0.7 (37 faces of 16 crystals), and five elements' mean surface energies within 21% of measurement; compounds' are untested."}, "notes": ["The slab has no spin, so any moment that Ni would take up at the face is left out.", "The surface stress is rough: in our test on one face of a metal, it went from 0.8 to 1.9 N/m with the mesh and the thickness.", "The cut breaks 13.0 Ni–Si (2.41 to 2.51 Å), 13.0 Pt–Si (2.36 to 2.59 Å), 8.7 Pt–Pt (2.84 to 2.94 Å), 4.3 Ni–Pt (2.81 Å) and 4.3 Si–Si (2.65 Å) bonds per nm², for the two new faces together.", "The slab is bare and stoichiometric. A learned potential (PET-OMat) chose its cut and starting positions, from which r²SCAN relaxed it. A reconstruction may have been missed, and no other thickness was tried.", "The values leave out spin–orbit coupling."], "values": {"surface_energy_J_per_m2": 1.63, "work_function_eV": 5.13, "tensile_surface_stress_averaged_over_directions_N_per_m": 3.1, "outer_atoms_move_out_from_slab_middle_A": {"Si": -0.06, "Pt": -0.11}}, "structure": {"cell": {"a": 5.475, "b": 3.542, "c": 11.809, "beta": 90.08}, "sites": [["Ni", "2e", 0.002, 0.25, 0.3491], ["Pt", "2e", 0.5013, 0.25, 0.9006], ["Pt", "2e", 0.503, 0.25, 0.4035], ["Pt", "2e", 0.9995, 0.25, 0.841], ["Si", "2e", 0.306, 0.25, 0.7001], ["Si", "2e", 0.3152, 0.25, 0.217], ["Si", "2e", 0.82, 0.25, 0.0419], ["Si", "2e", 0.8422, 0.25, 0.5395]], "relaxed_in": "r²SCAN", "starting_structure": "an ordered model of a disordered alloy, made by putting other elements into a structure from the Materials Project or the Crystallography Open Database and relaxing it with the learned potential PET-OMat", "slab": {"atoms": 48, "thickness_A": 14.9, "surface_cell": {"a": 3.54, "b": 13.01, "gamma": 90.0}}}, "ground_state": {"method": "r²SCAN", "program": "dft", "energy_above_hull_meV_per_atom": 5, "magnetic_order": "none"}, "notes_on_the_results": {"notes": ["Another cut of this face gives 1.67 J/m²."]}, "run_times": {"this_property": ["The learned potential PET-OMat, first guess at the structure, which DFT may not use (16 atoms): 14 s on 4 vCPUs (AMD EPYC).", "The learned potential PET-OMat, screening and relaxations of candidate slabs, 4 runs (at most 112 atoms): from 43 s (1 face) to 3.5 min (15 faces) on 16 vCPUs, summing to 6.2 min.", "r²SCAN relaxation in a fixed cell, 5 runs (cell with vacuum): from 42 s (48 atoms, 33 k-points, 6 steps) to 2.9 min (64 atoms, 24 k-points, 6 steps) on 16 vCPUs (AMD EPYC), summing to 7.9 min.", "r²SCAN single point, 9 runs: from 22 s (16 atoms, 1,120 k-points) to 2.0 min (64 atoms, 40 k-points, cell with vacuum) on 16 vCPUs (AMD EPYC), summing to 9.1 min.", "Together these used 6.2 vCPU-hours.", "These runs were for 5 cuts of its faces together."]}}